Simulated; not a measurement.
{"formula": "Rb2SeI4", "space_group": "I4/mmm", "property": "electric field gradients and quadrupole couplings", "method": {"name": "r²SCAN+rVV10", "program": "dft", "known_error": "In our tests on 74 crystals, 83 quadrupole couplings of various elements lay typically 10% from the measured ones, and within 25% four times in five, though small ones can be far off."}, "notes": ["The gradients are for atoms at rest. Vzz is the tensor's principal value of largest size. A coupling is the size of eQVzz/h, for the isotope's tabulated quadrupole moment Q (Stone, IAEA, INDC(NDS)-0833, 2021).", "Spin–orbit coupling is left out, which can move the gradients at and beside I. In our tests it moved some heavy elements' by next to nothing, and Bi's in Bi₂Se₃ by over half.", "The remaining notes are on the crystal's structure and ground state.", "The gap of a halide in r²SCAN+rVV10 is typically 25 to 35% too narrow, by our tests."], "values": {"sites": {"Rb": {"Vzz_1e21_V_per_m2": -0.47, "asymmetry": 0.0, "isotope": "87Rb", "quadrupole_coupling_size_MHz": 1.53, "highest_NQR_line_MHz": 0.765}, "Se": {"Vzz_1e21_V_per_m2": -89.7, "asymmetry": 0.0}, "I": {"Vzz_1e21_V_per_m2": 58.3, "asymmetry": 0.03, "Vzz_axis": "at right angles to c (towards a neighbouring Se)", "isotope": "127I", "quadrupole_coupling_size_MHz": 970, "highest_NQR_line_MHz": 291}}}, "structure": {"cell": {"a": 8.162, "c": 9.408}, "sites": [["Rb", "4d", 0, 0.5, 0.25], ["Se", "2a", 0, 0, 0], ["I", "8h", 0.2448, 0.2448, 0]], "relaxed_in": "r²SCAN+rVV10", "starting_structure": "a calculated one from the Alexandria database"}, "ground_state": {"method": "r²SCAN+rVV10", "program": "dft", "energy_above_hull_meV_per_atom": 44, "magnetic_order": "none"}, "notes_on_the_results": {"notes": ["Among the atoms of I, Vzz lies along 2 different directions.", "By Löwdin's projections, I's p orbital along the axis of Vzz holds 1.50 electrons, and the two across it 1.94 each on average. These counts move charge from anions to cations, so they compare only between sites with like neighbours, and to about 0.03 electron. In our tests such counts followed large changes of a gradient, but not always those of about 10%."]}, "run_times": {"this_property": ["r²SCAN+rVV10 single point with electric field gradients (7 atoms, 5×5×5 k-mesh): 24 s on 4 vCPUs (Intel Xeon).", "r²SCAN+rVV10 single point (7 atoms, 5×5×5 k-mesh): 30 s on 4 vCPUs (Intel Xeon).", "Together these used 3.6 vCPU-minutes."]}}